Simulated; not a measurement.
{"formula": "RbAcPtO3", "space_group": "C2/m", "property": "refractive index and optical absorption", "method": {"name": "r²SCAN by independent particles, moved to HSE06's gap, without excitons, local fields, phonons or spin–orbit coupling", "program": "dft", "known_error": "In our tests on 54 crystals with direct gaps over 1.2 eV, it missed the refractive index measured below the gap by 3% on average, while Abbe numbers were about a quarter too high, and absorption near the edge was often only half the measured."}, "notes": ["If p, d or f levels of Pt form a band edge, spin–orbit coupling mixes them, which can brighten a weak or forbidden transition, though not one that parity forbids, and can shrink the spread between polarisations.", "The onsets share the error of HSE06's gap. We have no test on such crystals, and in our tests on nine compounds of Pd, Pt or Ir without moments, none an oxide, fluoride or chloride, HSE06 missed the measured gap by 0.3 eV on average, either way.", "Coordinates of k are in the reciprocal axes of the conventional cell."], "caution": "Some of these results are doubtful; see the notes after them.", "structure": {"cell": {"a": 13.886, "b": 4.037, "c": 8.025, "beta": 106.34}, "sites": [["Rb", "4i", 0.1371, 0, 0.0619], ["Pt", "4i", 0.4925, 0, 0.7197], ["Ac", "4i", 0.1508, 0, 0.5856], ["O", "4i", 0.0073, 0, 0.3124], ["O", "4i", 0.3365, 0, 0.6328], ["O", "4i", 0.3529, 0, 0.217]], "relaxed_in": "r²SCAN", "starting_structure": "a calculated one from the Alexandria database"}, "values": {"refractive_index_at_long_wavelengths": 2.13, "electronic_permittivity": 4.52, "refractive_index_at_589_nm": 2.21, "refractive_index_at_589_nm_by_polarisation": {"at 4° from c": 2.08, "nearly perpendicular to the bc plane": 2.2, "along b": 2.34}, "birefringence_at_long_wavelengths": 0.201, "birefringence_at_589_nm": 0.26, "abbe_number": null, "onset_of_direct_absorption_at_1_per_μm_eV": 3.47, "onset_above_band_gap_eV": 1.43, "onset_of_direct_absorption_at_10_per_μm_eV": 3.83, "direct_absorption_at_589_nm_per_μm": 0, "efficiency_of_an_ideal_solar_cell_0.5_μm_thick_by_direct_absorption_percent": 1.0}, "ground_state": {"method": "r²SCAN", "program": "dft", "energy_above_hull_meV_per_atom": 26, "magnetic_order": "none"}, "notes_on_the_results": {"notes": ["Every transition is moved up by 1.30 eV, which makes the least direct gap 2.77 eV, as in HSE06. The band gap in HSE06 is 2.04 eV, and without phonons nothing is absorbed between the two.", "The transition across r²SCAN's least direct gap, at the zone-boundary point k = (1, 0, 0), is forbidden or nearly so: its Kane energy 2|p|²/m is under 0.01 eV. The first transition at that point whose mean Kane energy is 1 eV or more lies 1.08 eV higher.", "Direct absorption that is under 1 per μm, but can still matter in a thick piece, begins at the least direct gap of 2.77 eV.", "Some polarisation reaches 1 per μm at 3.46 eV, and at 3.75 eV all of them do, a spread of 0.30 eV. The first polarisation lies along b and the last at 50° from c, 90° apart. In between, the strongest absorption falls back to 0.84 per μm, at 3.65 eV.", "Up to 10 eV, the mean ε₂, smoothed by 0.1 eV, has peaks of 3.8 at 4.2 eV, 3.3 at 5.2 eV and 6.5 at 7.7 eV.", "The mean index rises by 0.0677 from 656 to 486 nm, for an Abbe number of 17.8, which doesn't count, since with phonons the crystal would absorb some of that light across its indirect gap.", "Sunlight (AM1.5G) offers 13.6 mA/cm² above the band gap of 2.04 eV, of which a film 500 nm thick on a mirror, with no reflection at its front, absorbs 0.6 by direct transitions. With only the radiative loss of a perfect absorber with that gap, a film's efficiency would be 1.0%. With so indirect a gap a real film also absorbs with a phonon's help, as silicon does, and could be far more efficient.", "Spin–orbit coupling, which is left out, narrows the least direct gap by 0.07 eV, and may move the onsets by as much.", "The remaining notes are on the crystal's structure and ground state.", "In our tests on compounds of Rh, Ir, Pd, Pt or Au with oxygen or a halogen, so narrow a gap in r²SCAN was typically 45 to 65% narrower than HSE06's, which may itself be too wide."]}, "run_times": {"this_property": ["HSE06 single point with band energies (12 atoms, 80 k-points, bands at 5 k-points): 29 s on 32 vCPUs (Intel Xeon).", "r²SCAN single point with independent-particle optics, 2 runs (12 atoms, 144 k-points): 66 s (1 k-point for the optics, 51 empty bands) and 33 min (78 empty bands, k·p interpolation between the k-points) on 4 vCPUs (Intel Xeon).", "Together these used 2.6 vCPU-hours."]}}